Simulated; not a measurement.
{"formula": "C26H32Cl4N4O2Pt", "space_group": "P-1", "property": "refractive index and optical absorption", "method": {"name": "r²SCAN+rVV10 by independent particles, moved to HSE06's gap, without excitons, local fields, phonons or spin–orbit coupling", "program": "dft", "known_error": "In our tests on three crystals of molecules or rare-gas atoms the refractive index was 6 to 9% too high, partly because their relaxed cells are denser than the measured ones."}, "notes": ["If p, d or f levels of Pt form a band edge, spin–orbit coupling mixes them, which can brighten a weak or forbidden transition, though not one that parity forbids, and can shrink the spread between polarisations.", "If this gap lies between the filled and the empty d levels of Pt, excitations within that shell can absorb light far below it.", "The onsets rest on HSE06's gap, which is too narrow in such crystals, and leave out excitons, which lower a real edge and so take back much of that error, or reverse it. In our two tests, that gap lay 0.3 and 0.4 eV above the measured edge of absorption.", "Coordinates of k are in the reciprocal axes of the conventional cell."], "caution": "The crystal's structure or ground state is in some doubt; see the notes after the results.", "values": {"refractive_index_at_long_wavelengths": 1.79, "electronic_permittivity": 3.2, "refractive_index_at_589_nm": 1.84, "refractive_index_at_589_nm_by_polarisation": {"at 47° from b": 1.69, "at 49° from a": 1.86, "at 21° from c": 1.94}, "birefringence_at_long_wavelengths": 0.222, "birefringence_at_589_nm": 0.252, "abbe_number": null, "onset_of_direct_absorption_at_1_per_μm_eV": 3.15, "onset_above_band_gap_eV": 0.51, "onset_of_direct_absorption_at_10_per_μm_eV": 3.86, "direct_absorption_at_589_nm_per_μm": 0, "efficiency_of_an_ideal_solar_cell_0.5_μm_thick_by_direct_absorption_percent": 2.4}, "structure": {"cell": {"a": 6.617, "b": 9.923, "c": 11.808, "alpha": 65.94, "beta": 80.79, "gamma": 74.85}, "sites": [["N", "2i", 0.1383, 0.1829, 0.9025], ["N", "2i", 0.249, 0.3762, 0.7486], ["H", "2i", 0.097, 0.8668, 0.6526], ["H", "2i", 0.1041, 0.4364, 0.0905], ["H", "2i", 0.1163, 0.67, 0.7277], ["H", "2i", 0.1789, 0.4411, 0.3571], ["H", "2i", 0.1648, 0.1528, 0.1461], ["H", "2i", 0.2114, 0.0877, 0.4602], ["H", "2i", 0.2288, 0.5891, 0.2157], ["H", "2i", 0.3016, 0.3306, 0.1967], ["H", "2i", 0.3314, 0.7379, 0.6361], ["H", "2i", 0.3447, 0.5925, 0.5044], ["H", "2i", 0.3718, 0.4283, 0.0389], ["H", "2i", 0.4046, 0.5157, 0.3345], ["H", "2i", 0.4289, 0.1505, 0.0927], ["H", "2i", 0.4494, 0.9645, 0.6441], ["H", "2i", 0.4634, 0.0755, 0.7263], ["H", "2i", 0.4673, 0.8632, 0.4337], ["Pt", "1a", 0, 0, 0], ["C", "2i", 0.078, 0.2523, 0.67], ["C", "2i", 0.0787, 0.7563, 0.5323], ["C", "2i", 0.1185, 0.1587, 0.5081], ["C", "2i", 0.1176, 0.6551, 0.3722], ["C", "2i", 0.1573, 0.2658, 0.7739], ["C", "2i", 0.1602, 0.7591, 0.6423], ["C", "2i", 0.1933, 0.6628, 0.4719], ["C", "2i", 0.2019, 0.1631, 0.6075], ["C", "2i", 0.2392, 0.5447, 0.3162], ["C", "2i", 0.2254, 0.2509, 0.9524], ["C", "2i", 0.2609, 0.3634, 0.1018], ["C", "2i", 0.2692, 0.2204, 0.0804], ["C", "2i", 0.4229, 0.0802, 0.6387], ["O", "2i", 0.291, 0.367, 0.8648], ["Cl", "2i", 0.1874, 0.8683, 0.8786], ["Cl", "2i", 0.2864, 0.8873, 0.1234]], "relaxed_in": "r²SCAN+rVV10", "starting_structure": "a measured one from the Crystallography Open Database"}, "ground_state": {"method": "r²SCAN+rVV10", "program": "dft", "energy_above_hull_meV_per_atom": 245, "magnetic_order": "none"}, "notes_on_the_results": {"notes": ["Every transition is moved up by 0.81 eV, which makes the least direct gap 2.66 eV, as in HSE06. The band gap in HSE06 is 2.64 eV, and without phonons nothing is absorbed between the two.", "The transition across r²SCAN+rVV10's least direct gap, at the zone-boundary point k = (0, 0, 0.5), is forbidden or nearly so: its Kane energy 2|p|²/m is under 0.01 eV. The first transition at that point whose mean Kane energy is 1 eV or more lies 2.59 eV higher.", "Direct absorption that is under 1 per μm, but can still matter in a thick piece, begins at the least direct gap of 2.66 eV.", "Some polarisation reaches 1 per μm at 2.93 eV, and each has done so by 4.27 eV. But they don't all reach it at once until 4.55 eV.", "Up to 10 eV, the mean ε₂, smoothed by 0.1 eV, has peaks of 0.54 at 3.9 eV, 0.68 at 4.7 eV, 7.7 at 5.7 eV and 2.0 at 7.8 eV.", "The mean index rises by 0.0405 from 656 to 486 nm, for an Abbe number of 20.7, which doesn't count, since the crystal absorbs at or near those wavelengths.", "Sunlight (AM1.5G) offers 4.6 mA/cm² above the band gap of 2.64 eV, of which a film 500 nm thick on a mirror, with no reflection at its front, absorbs 1.1. With only the radiative loss of a perfect absorber with that gap, a film's efficiency would be 2.4%.", "The remaining notes are on the crystal's structure and ground state.", "In our tests on crystals of molecules, so narrow a gap in r²SCAN+rVV10 was typically 25 to 40% narrower than HSE06's."]}, "run_times": {"this_property": ["HSE06 single point with band energies (69 atoms, 18 k-points, bands at 7 k-points): 57 s on 32 vCPUs (Intel Xeon).", "r²SCAN+rVV10 single point with independent-particle optics (69 atoms, 36 k-points, 18-point k-mesh for the optics, 278 bands, k·p interpolation between the k-points): 39 s on 16 vCPUs (AMD EPYC).", "r²SCAN+rVV10 single point with independent-particle optics (69 atoms, 36 k-points, 1 k-point for the optics, 94 empty bands): 79 s on 16 vCPUs (Intel Xeon).", "Together these used 62 vCPU-minutes."]}}